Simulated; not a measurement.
{"formula": "Er2Mn2O7", "space_group": "Fd-3m", "property": "surface energy and band edges", "of": {"face": "(2 1 1)", "termination": "half a plane of ErMn, with 2 O at 0.18 Å beneath it as cut"}, "method": {"name": "r²SCAN+U (U = 1.7 eV on Mn) on a slab, with HSE06 for the band edges that are marked so", "program": "our DFT code", "known_error": "Magnets with a gap are untested, and on ten faces of other crystals ionisation energies were on average 0.8 eV too low in r²SCAN and 0.4 eV off in HSE06, and up to 1.7 and 1.1 too low. No slab in those tests had a U."}, "notes": ["The slab was started in the crystal's magnetic order, and no other was tried at the face.", "The band edges are the crystal's own, and leave out the face's states in the gap.", "The moments are sizes, for each element's outermost atoms, however deep those lie. Each is within a sphere whose radius is about 0.4 of its atom's shortest bond, so a change in that bond at the face changes the value by that alone.", "The cut leaves half of one plane on each side, and a face that ends in a whole plane can have very different values.", "The cut breaks 16.8 Er–O (2.13 to 2.42 Å) and 10.1 Mn–O (1.91 Å) bonds per nm², for the two new faces together.", "With a U, the d or f electrons at a face may have several states, and no other was sought.", "The band edges leave out the 4f levels of Er, which may really lie in the gap and set the ionisation energy or the affinity.", "The slab is bare and stoichiometric. A learned potential (PET-OMat) chose its cut and starting positions, from which r²SCAN+U relaxed it, with its middle held. A reconstruction may have been missed.", "The remaining notes are on the crystal's structure and ground state.", "Er is calculated as trivalent, with its 4f electrons held in the core, so their moment and levels are left out. Its PAW file is pslibrary's, regenerated with an added f projector that was set by agreement with VASP.", "In our tests on oxides, the gap in r²SCAN with a U missed measured ones by 0.5 eV on average, and was about as often too wide as too narrow.", "r²SCAN+U can choose the wrong magnetic order, or give one to a crystal that really has none."], "caution": "Some of these results are doubtful; see the notes after them.", "structure": {"origin_choice": 2, "cell": {"a": 9.847}, "sites": [["Er", "16c", 0, 0, 0], ["Mn", "16d", 0.5, 0.5, 0.5], ["O", "8a", 0.125, 0.125, 0.125], ["O", "48f", 0.4202, 0.125, 0.125]], "relaxed_in": "r²SCAN+U (U = 1.7 eV on Mn)", "starting_structure": "a measured one from the Crystallography Open Database", "slab": {"atoms": 198, "thickness_A": 18.1, "surface_cell": {"a": 6.96, "b": 17.05, "gamma": 90.0}}}, "values": {"surface_energy_J_per_m2": 2.0, "ionisation_energy_eV": 6.18, "electron_affinity_eV": 4.44, "ionisation_energy_hse06_eV": 6.78, "electron_affinity_hse06_eV": 4.09, "gap_at_face_eV": 0.87, "filled_surface_states_above_valence_top_eV": 0.87, "tensile_surface_stress_averaged_over_directions_N_per_m": -0.5, "outer_atoms_move_out_from_slab_middle_A": {"Er": -0.36, "Mn": -0.71}, "moment_within_spheres_of_topmost_atoms_μB": {"Mn": 3.12}, "their_moment_within_spheres_in_the_crystal_μB": {"Mn": 2.7}}, "ground_state": {"method": "r²SCAN+U", "program": "our DFT code", "energy_above_hull_meV_per_atom": 0, "magnetic_order_without_4f_moments": "ferromagnetic"}, "notes_on_the_results": {"notes": ["Relaxing forms new Mn–O bonds of 1.85 Å in place of severed ones.", "It moves O atoms by up to 1.2 Å, so the values are of a face that has rearranged, and may no longer end as it was cut.", "Another cut of this face, which the learned potential puts about as low or lower, wasn't calculated to the end or failed a check."]}, "run_times": {"this_property": ["The learned potential PET-OMat, first guess at the structure, which DFT may not use (22 atoms): 9 s on 4 vCPUs (AMD EPYC).", "The learned potential PET-OMat, screening and relaxations of candidate slabs, 8 runs: from 7 s (at most 96 atoms) to 5.9 min (at most 200 atoms, 4 faces) on 16 vCPUs, summing to 15 min.", "Our DFT code, r²SCAN+U single point, 23 runs (spin-polarised): from 42 s (22 atoms, 170 k-points) to 16 min (198 atoms, 10 k-points, cell with vacuum) on 16 vCPUs, summing to 2.5 h.", "Our DFT code, r²SCAN+U single point, 4 runs (22 atoms, spin-polarised): from 29 s (45 k-points) to 80 s (72 k-points) on 4 vCPUs (Intel Xeon), summing to 3.6 min.", "Our DFT code, r²SCAN+U single point, 7 runs (spin-polarised, cell with vacuum): from 18 min (132 atoms, 40 k-points) to 65 min (198 atoms, 32 k-points) on 32 vCPUs (Intel Xeon), summing to 3.5 h.", "Our DFT code, r²SCAN+U relaxation in a fixed cell, 6 runs (spin-polarised, cell with vacuum): from 3.2 min (88 atoms, 6 k-points, 7 steps) to 16 min (88 atoms, 18 k-points, 5 steps) on 16 vCPUs, summing to 53 min.", "Our DFT code, r²SCAN+U relaxation in a fixed cell, 2 runs (spin-polarised, cell with vacuum): 13 min (198 atoms, 8 k-points, 8 steps) and 21 min (176 atoms, 18 k-points, 7 steps) on 32 vCPUs (Intel Xeon).", "Our DFT code, r²SCAN+U single point with band energies (176 atoms, 32 k-points, bands at 15 k-points, spin-polarised, cell with vacuum): 37 min on 32 vCPUs (Intel Xeon).", "Our DFT code, r²SCAN+U single point with band energies (22 atoms, 3×3×3 k-mesh, bands at 1 k-point, spin-polarised): 12 s on 4 vCPUs (Intel Xeon).", "Our DFT code, r²SCAN+U single point with band energies (198 atoms, 10 k-points, bands at 14 k-points, spin-polarised, cell with vacuum): 23 min on 16 vCPUs (Intel Xeon).", "Our DFT code, HSE06 single point with band energies (22 atoms, 3×3×3 k-mesh, bands at 1 k-point, spin-polarised): 1.8 min on 16 vCPUs (Intel Xeon).", "Our DFT code, HSE06 single point, out of memory (110 atoms, 9 k-points, spin-polarised, cell with vacuum): 2.4 min on 16 vCPUs (Intel Xeon).", "Our DFT code, HSE06 single point, unfinished (88 atoms, 6 k-points, spin-polarised, cell with vacuum): 5.0 h on 32 vCPUs (Intel Xeon).", "Our DFT code, HSE06 single point (132 atoms, 3 k-points, spin-polarised, cell with vacuum): 2.8 h on 32 vCPUs (Intel Xeon).", "Together these used 464 vCPU-hours.", "These runs were for 8 cuts of its faces together."]}}